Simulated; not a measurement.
{"formula": "C22H24N2O8", "space_group": "P-1", "property": "effective masses", "method": {"name": "r²SCAN+rVV10 without spin–orbit coupling or phonons, as the bare bands' conductivity masses, averaged over each edge's carriers at 300 K", "program": "The DFT code and BoltzTraP2 26.3.1"}, "notes": ["A carrier's mass is the harmonic mean over directions.", "The distance to the next band is the least at one k-point, among the states within 0.1 eV of the edge.", "Values are capped at 50 mₑ. A heavier mass is only rough, and the interpolation's noise can make it far too light.", "Coordinates of k are in the reciprocal axes of the conventional cell.", "The remaining notes are on the crystal's structure and ground state.", "In a crystal of molecules, the gap in r²SCAN+rVV10 was typically 35 to 45% narrower than by G₀W₀ in our tests."], "structure": {"cell": {"a": 5.563, "b": 9.214, "c": 10.993, "alpha": 117.03, "beta": 95.55, "gamma": 86.04}, "sites": [["C", "2i", 0.0051, 0.1456, 0.3899], ["C", "2i", 0.1336, 0.6402, 0.8349], ["C", "2i", 0.1485, 0.7786, 0.9568], ["C", "2i", 0.2013, 0.8695, 0.5383], ["C", "2i", 0.2015, 0.7472, 0.388], ["C", "2i", 0.296, 0.6086, 0.7332], ["C", "2i", 0.3267, 0.894, 0.9824], ["C", "2i", 0.4098, 0.7788, 0.3244], ["C", "2i", 0.4414, 0.6572, 0.1794], ["C", "2i", 0.4732, 0.7153, 0.755], ["C", "2i", 0.4916, 0.8617, 0.8791], ["H", "2i", -0.0027, 0.5529, 0.817], ["H", "2i", 0.0259, 0.8023, 0.0351], ["H", "2i", 0.0301, 0.7532, 0.3324], ["H", "2i", 0.1316, 0.0547, 0.2103], ["H", "2i", 0.1948, 0.995, 0.5518], ["H", "2i", 0.2196, 0.6238, 0.3789], ["H", "2i", 0.2775, 0.4975, 0.6376], ["H", "2i", 0.3456, 0.4099, 0.9649], ["H", "2i", 0.3697, 0.8591, 0.5944], ["H", "2i", 0.3904, 0.8992, 0.3268], ["H", "2i", 0.3996, 0.3063, 0.3207], ["H", "2i", 0.4191, 0.2203, 0.6169], ["O", "2i", 0.0094, 0.9565, 0.7422], ["O", "2i", 0.1707, 0.2392, 0.4472], ["O", "2i", 0.3007, 0.5462, 0.1128], ["O", "2i", 0.3652, 0.32, 0.8688], ["N", "2i", 0.3397, 0.0312, 0.1008]], "relaxed_in": "r²SCAN+rVV10", "starting_structure": "a measured one from the Crystallography Open Database"}, "values": {"electron_mass_mₑ": 5.9, "electron_masses_by_direction_mₑ": {"along a": 2.0, "at 5° from b": "over 50", "at 3° from the normal to the ab plane": "over 50"}, "electron_density_of_states_mass_mₑ": 7.3, "effective_density_of_conduction_states_at_300_K_per_cm3": 5e+20, "conduction_bottom_at": "zone-boundary point k = (0, 0, 0.5)", "distance_to_the_next_conduction_band_eV": 1.89, "hole_mass_mₑ": 6.4, "hole_masses_by_direction_mₑ": {"at 4° from a": 3.4, "at 8° from b": 6.0, "normal to the ab plane": "over 50"}, "hole_density_of_states_mass_mₑ": 5.9, "effective_density_of_valence_states_at_300_K_per_cm3": 3.6e+20, "valence_top_at": "Γ", "distance_to_the_next_valence_band_eV": 0.45}, "ground_state": {"method": "r²SCAN+rVV10", "program": "dft", "energy_above_hull_meV_per_atom": 156, "magnetic_order": "none"}, "notes_on_the_results": {"notes": ["The conduction band comes within 0.02 eV of its bottom at Γ too.", "Electrons, whose edge lies at the zone-boundary point k = (0, 0, 0.5): 2.03 mₑ along a, 70 at 5° from b and 660 at 3° from the normal to the ab plane, with a harmonic mean of 5.91. Their band comes within 0.02 eV of that edge at Γ, where the gap counts as direct. Their density-of-states mass, with all bands and valleys, is 7.35 mₑ. At the edge's own wavevector, the next band lies 2.14 eV higher. Among the states within 0.1 eV of the edge, that vertical distance falls to about 1.89 eV.", "Holes, whose edge lies at Γ: 3.42 mₑ at 4° from a, 5.96 at 8° from b and 180 normal to the ab plane, with a harmonic mean of 6.44. Their density-of-states mass, with all bands and valleys, is 5.86 mₑ. At the edge's own wavevector, the next band lies 0.55 eV lower. Among the states within 0.1 eV of the edge, that vertical distance falls to about 0.45 eV.", "The remaining notes are on the crystal's structure and ground state.", "Its volume ends 9% smaller and its cell's b ends 8% shorter than in the measured structure from which it began. The calculation leaves out thermal and zero-point expansion."], "on_the_method": {"known_error": "We have no test on crystals of molecules or on bands as narrow as its electrons' and holes', whose masses depend strongly on the functional, and whose real carriers often hop as small polarons."}}, "run_times": {"this_property": ["r²SCAN+rVV10 single point with band energies, 4 runs (56 atoms, 24 k-points): from 29 s (bands at 62 k-points) to 62 s (bands at 320 k-points) on 16 vCPUs (Intel Xeon), summing to 2.7 min.", "BoltzTraP2, band interpolation and Boltzmann transport (56 atoms, 2 bands, 234 irreducible k-points): 2 s on 4 vCPUs (Intel Xeon).", "Together these used 44 vCPU-minutes."]}}